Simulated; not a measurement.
{"formula": "Cs2RuO4", "space_group": "Pnma", "property": "infrared spectrum", "method": {"name": "r²SCAN, from the harmonic vibrations at Γ and the Born charges, with those charges from Berry phases, and with the electronic permittivity in HSE06", "program": "dft", "known_error": "In our tests of r²SCAN on 200 measured infrared and Raman lines of 41 crystals, half of the frequencies were within 1.6% and nine in ten within 7%, soft ones worst, but no intensity was compared with a measurement; none of those tests was on a magnet."}, "notes": ["In our tests HSE06's electronic permittivity was 5% below the measured one in MnO, and 7 to 25% below PBEsol+U's in four oxides.", "By symmetry, the optical modes are 13Ag + 8B1g + 13B2g + 8B3g, seen in Raman spectra alone; 12B1u + 7B2u + 12B3u, seen in infrared spectra alone; and 8Au, seen in neither.", "Only a few kinds of bond are examined in naming a mode's motion, so it may also stretch others.", "The magnetic order has less symmetry than the atoms, and the modes are averaged over its domains, so any splitting that it causes is left out.", "The lines are at their harmonic, transverse frequencies. Stability away from Γ wasn't calculated. Intensities are areas, averaged over directions and for a mole of the formula as it's written. A relative one has the largest as 100, and is null where symmetry forbids the line. Brackets give the direction of the field that is absorbed. Only the main shares of the kinetic energy are given.", "The remaining notes are on the crystal's structure and ground state.", "r²SCAN can choose the wrong magnetic order, or give one to a crystal that really has none."], "caution": "Some of these results are doubtful; see the notes after them.", "structure": {"cell": {"a": 8.529, "b": 6.462, "c": 11.503}, "sites": [["Cs", "4c", 0.0105, 0.25, 0.2033], ["Cs", "4c", 0.3351, 0.25, 0.914], ["Ru", "4c", 0.2749, 0.25, 0.5787], ["O", "4c", 0.2029, 0.25, 0.4334], ["O", "4c", 0.4815, 0.25, 0.5826], ["O", "8d", 0.1986, 0.0261, 0.6477]], "relaxed_in": "r²SCAN", "starting_structure": "a calculated one from the Materials Project"}, "values": {"infrared_active_lines": 31, "strongest_line_cm-1": 769, "its_intensity_km_per_mol": 654, "total_intensity_km_per_mol": 2479, "highest_polar_longitudinal_frequency_cm-1": 847, "lines": [{"frequency_cm-1": 28, "symmetry": "Ag", "relative_intensity": null, "raman_active": true, "kinetic_energy": "Cs 67%, O 21%"}, {"frequency_cm-1": 28, "symmetry": "Au", "relative_intensity": null, "raman_active": false, "kinetic_energy": "Cs 53%, O 30%, Ru 17%"}, {"frequency_cm-1": 35, "symmetry": "B1u (∥ c)", "relative_intensity": 0, "raman_active": false, "kinetic_energy": "Cs 69%, Ru 20%"}, {"frequency_cm-1": 35, "symmetry": "B1g", "relative_intensity": null, "raman_active": true, "kinetic_energy": "Cs 57%, Ru 27%, O 16%"}, {"frequency_cm-1": 38, "symmetry": "B3g", "relative_intensity": null, "raman_active": true, "kinetic_energy": "Cs 79%"}, {"frequency_cm-1": 40, "symmetry": "B2g", "relative_intensity": null, "raman_active": true, "kinetic_energy": "Cs 86%"}, {"frequency_cm-1": 45, "symmetry": "B3u (∥ a)", "relative_intensity": 0, "raman_active": false, "kinetic_energy": "Cs 96%"}, {"frequency_cm-1": 46, "symmetry": "Ag", "relative_intensity": null, "raman_active": true, "kinetic_energy": "Cs 61%, Ru 27%"}, {"frequency_cm-1": 46, "symmetry": "Au", "relative_intensity": null, "raman_active": false, "kinetic_energy": "Cs 78%"}, {"frequency_cm-1": 48, "symmetry": "B1g", "relative_intensity": null, "raman_active": true, "kinetic_energy": "Cs 94%"}, {"frequency_cm-1": 51, "symmetry": "B2g", "relative_intensity": null, "raman_active": true, "kinetic_energy": "Cs 77%, Ru 16%"}, {"frequency_cm-1": 51, "symmetry": "B3g", "relative_intensity": null, "raman_active": true, "kinetic_energy": "Cs 78%"}, {"frequency_cm-1": 53, "symmetry": "Ag", "relative_intensity": null, "raman_active": true, "kinetic_energy": "Cs 90%"}, {"frequency_cm-1": 54, "symmetry": "B2u (∥ b)", "relative_intensity": 4, "raman_active": false, "kinetic_energy": "O 48%, Cs 47%"}, {"frequency_cm-1": 55, "symmetry": "Ag", "relative_intensity": null, "raman_active": true, "kinetic_energy": "Cs 98%"}, {"frequency_cm-1": 57, "symmetry": "B1u (∥ c)", "relative_intensity": 1, "raman_active": false, "kinetic_energy": "Cs 85%"}, {"frequency_cm-1": 61, "symmetry": "B2g", "relative_intensity": null, "raman_active": true, "kinetic_energy": "Cs 76%"}, {"frequency_cm-1": 62, "symmetry": "B3u (∥ a)", "relative_intensity": 0, "raman_active": false, "kinetic_energy": "Cs 89%"}, {"frequency_cm-1": 63, "symmetry": "B2u (∥ b)", "relative_intensity": 3, "raman_active": false, "kinetic_energy": "Cs 64%, O 27%"}, {"frequency_cm-1": 64, "symmetry": "B3u (∥ a)", "relative_intensity": 0, "raman_active": false, "kinetic_energy": "Cs 94%"}, {"frequency_cm-1": 68, "symmetry": "B3g", "relative_intensity": null, "raman_active": true, "kinetic_energy": "O 71%, Ru 21%", "motion": "turns RuO₄ groups"}, {"frequency_cm-1": 69, "symmetry": "Au", "relative_intensity": null, "raman_active": false, "kinetic_energy": "Cs 48%, O 33%, Ru 18%"}, {"frequency_cm-1": 74, "symmetry": "B2g", "relative_intensity": null, "raman_active": true, "kinetic_energy": "Cs 62%, O 22%, Ru 16%"}, {"frequency_cm-1": 75, "symmetry": "B1g", "relative_intensity": null, "raman_active": true, "kinetic_energy": "O 55%, Cs 29%, Ru 16%"}, {"frequency_cm-1": 78, "symmetry": "Ag", "relative_intensity": null, "raman_active": true, "kinetic_energy": "Ru 49%, O 36%, Cs 16%", "motion": "shifts RuO₄ groups"}, {"frequency_cm-1": 79, "symmetry": "B1u (∥ c)", "relative_intensity": 7, "raman_active": false, "kinetic_energy": "Cs 45%, O 37%, Ru 18%"}, {"frequency_cm-1": 82, "symmetry": "B1u (∥ c)", "relative_intensity": 1, "raman_active": false, "kinetic_energy": "Cs 67%, O 23%"}, {"frequency_cm-1": 83, "symmetry": "B3g", "relative_intensity": null, "raman_active": true, "kinetic_energy": "O 59%, Ru 21%, Cs 20%"}, {"frequency_cm-1": 85, "symmetry": "B2g", "relative_intensity": null, "raman_active": true, "kinetic_energy": "O 42%, Cs 39%, Ru 19%"}, {"frequency_cm-1": 85, "symmetry": "B2u (∥ b)", "relative_intensity": 2, "raman_active": false, "kinetic_energy": "O 88%", "motion": "turns RuO₄ groups"}, {"frequency_cm-1": 86, "symmetry": "B1u (∥ c)", "relative_intensity": 2, "raman_active": false, "kinetic_energy": "Cs 44%, O 40%, Ru 15%"}, {"frequency_cm-1": 87, "symmetry": "Au", "relative_intensity": null, "raman_active": false, "kinetic_energy": "O 80%, Cs 16%", "motion": "turns RuO₄ groups"}, {"frequency_cm-1": 88, "symmetry": "B3u (∥ a)", "relative_intensity": 0, "raman_active": false, "kinetic_energy": "O 53%, Ru 33%"}, {"frequency_cm-1": 91, "symmetry": "B2g", "relative_intensity": null, "raman_active": true, "kinetic_energy": "Ru 44%, Cs 33%, O 23%", "motion": "shifts RuO₄ groups"}, {"frequency_cm-1": 91, "symmetry": "Ag", "relative_intensity": null, "raman_active": true, "kinetic_energy": "Cs 41%, O 33%, Ru 26%"}, {"frequency_cm-1": 91, "symmetry": "B1g", "relative_intensity": null, "raman_active": true, "kinetic_energy": "O 74%", "motion": "turns RuO₄ groups"}, {"frequency_cm-1": 92, "symmetry": "B3u (∥ a)", "relative_intensity": 8, "raman_active": false, "kinetic_energy": "Ru 38%, O 35%, Cs 28%", "motion": "shifts RuO₄ groups"}, {"frequency_cm-1": 94, "symmetry": "B2u (∥ b)", "relative_intensity": 6, "raman_active": false, "kinetic_energy": "O 67%, Cs 19%", "motion": "turns RuO₄ groups"}, {"frequency_cm-1": 97, "symmetry": "Au", "relative_intensity": null, "raman_active": false, "kinetic_energy": "O 85%", "motion": "turns RuO₄ groups"}, {"frequency_cm-1": 101, "symmetry": "B3g", "relative_intensity": null, "raman_active": true, "kinetic_energy": "O 86%", "motion": "turns RuO₄ groups"}, {"frequency_cm-1": 103, "symmetry": "B1u (∥ c)", "relative_intensity": 2, "raman_active": false, "kinetic_energy": "O 50%, Cs 27%, Ru 23%"}, {"frequency_cm-1": 103, "symmetry": "Ag", "relative_intensity": null, "raman_active": true, "kinetic_energy": "O 64%, Cs 25%", "motion": "turns RuO₄ groups"}, {"frequency_cm-1": 104, "symmetry": "B1g", "relative_intensity": null, "raman_active": true, "kinetic_energy": "O 93%", "motion": "turns RuO₄ groups"}, {"frequency_cm-1": 105, "symmetry": "B3u (∥ a)", "relative_intensity": 3, "raman_active": false, "kinetic_energy": "O 58%, Ru 26%, Cs 16%"}, {"frequency_cm-1": 108, "symmetry": "B2g", "relative_intensity": null, "raman_active": true, "kinetic_energy": "O 59%, Cs 25%, Ru 16%"}, {"frequency_cm-1": 213, "symmetry": "Au", "relative_intensity": null, "raman_active": false, "kinetic_energy": "O 74%, Ru 26%", "motion": "bends RuO₄ groups"}, {"frequency_cm-1": 213, "symmetry": "B2u (∥ b)", "relative_intensity": 16, "raman_active": false, "kinetic_energy": "O 72%, Ru 27%", "motion": "bends RuO₄ groups"}, {"frequency_cm-1": 215, "symmetry": "B1u (∥ c)", "relative_intensity": 15, "raman_active": false, "kinetic_energy": "O 73%, Ru 27%", "motion": "bends RuO₄ groups"}, {"frequency_cm-1": 223, "symmetry": "B1g", "relative_intensity": null, "raman_active": true, "kinetic_energy": "O 78%, Ru 21%", "motion": "bends RuO₄ groups"}, {"frequency_cm-1": 224, "symmetry": "B3g", "relative_intensity": null, "raman_active": true, "kinetic_energy": "O 78%, Ru 21%", "motion": "bends RuO₄ groups"}, {"frequency_cm-1": 225, "symmetry": "Ag", "relative_intensity": null, "raman_active": true, "kinetic_energy": "O 76%, Ru 23%", "motion": "bends RuO₄ groups"}, {"frequency_cm-1": 233, "symmetry": "B3u (∥ a)", "relative_intensity": 10, "raman_active": false, "kinetic_energy": "O 80%, Ru 19%", "motion": "bends RuO₄ groups"}, {"frequency_cm-1": 234, "symmetry": "B2g", "relative_intensity": null, "raman_active": true, "kinetic_energy": "O 78%, Ru 21%", "motion": "bends RuO₄ groups"}, {"frequency_cm-1": 240, "symmetry": "B1u (∥ c)", "relative_intensity": 0, "raman_active": false, "kinetic_energy": "O 80%, Ru 19%", "motion": "bends RuO₄ groups"}, {"frequency_cm-1": 246, "symmetry": "B3u (∥ a)", "relative_intensity": 10, "raman_active": false, "kinetic_energy": "O 81%, Ru 18%", "motion": "bends RuO₄ groups"}, {"frequency_cm-1": 249, "symmetry": "Ag", "relative_intensity": null, "raman_active": true, "kinetic_energy": "O 94%", "motion": "bends RuO₄ groups"}, {"frequency_cm-1": 253, "symmetry": "B2u (∥ b)", "relative_intensity": 0, "raman_active": false, "kinetic_energy": "O 98%", "motion": "bends RuO₄ groups"}, {"frequency_cm-1": 254, "symmetry": "Au", "relative_intensity": null, "raman_active": false, "kinetic_energy": "O 98%", "motion": "bends RuO₄ groups"}, {"frequency_cm-1": 256, "symmetry": "B3u (∥ a)", "relative_intensity": 2, "raman_active": false, "kinetic_energy": "O 98%", "motion": "bends RuO₄ groups"}, {"frequency_cm-1": 257, "symmetry": "Ag", "relative_intensity": null, "raman_active": true, "kinetic_energy": "O 86%", "motion": "bends RuO₄ groups"}, {"frequency_cm-1": 257, "symmetry": "B2g", "relative_intensity": null, "raman_active": true, "kinetic_energy": "O 99%", "motion": "bends RuO₄ groups"}, {"frequency_cm-1": 261, "symmetry": "B1g", "relative_intensity": null, "raman_active": true, "kinetic_energy": "O 97%", "motion": "bends RuO₄ groups"}, {"frequency_cm-1": 262, "symmetry": "B3g", "relative_intensity": null, "raman_active": true, "kinetic_energy": "O 97%", "motion": "bends RuO₄ groups"}, {"frequency_cm-1": 268, "symmetry": "B2g", "relative_intensity": null, "raman_active": true, "kinetic_energy": "O 85%", "motion": "bends RuO₄ groups"}, {"frequency_cm-1": 273, "symmetry": "B1u (∥ c)", "relative_intensity": 1, "raman_active": false, "kinetic_energy": "O 96%", "motion": "bends RuO₄ groups"}, {"frequency_cm-1": 760, "symmetry": "Ag", "relative_intensity": null, "raman_active": true, "kinetic_energy": "O 85%, Ru 15%", "motion": "stretches Ru–O antisymmetrically"}, {"frequency_cm-1": 765, "symmetry": "B1u (∥ c)", "relative_intensity": 85, "raman_active": false, "kinetic_energy": "O 85%, Ru 15%", "motion": "stretches Ru–O antisymmetrically"}, {"frequency_cm-1": 767, "symmetry": "B2g", "relative_intensity": null, "raman_active": true, "kinetic_energy": "O 84%, Ru 16%", "motion": "stretches Ru–O antisymmetrically"}, {"frequency_cm-1": 769, "symmetry": "B2u (∥ b)", "relative_intensity": 100, "raman_active": false, "kinetic_energy": "O 84%, Ru 16%", "motion": "stretches Ru–O antisymmetrically"}, {"frequency_cm-1": 769, "symmetry": "B1g", "relative_intensity": null, "raman_active": true, "kinetic_energy": "O 84%, Ru 16%", "motion": "stretches Ru–O antisymmetrically"}, {"frequency_cm-1": 769, "symmetry": "Au", "relative_intensity": null, "raman_active": false, "kinetic_energy": "O 84%, Ru 16%", "motion": "stretches Ru–O antisymmetrically"}, {"frequency_cm-1": 770, "symmetry": "B3g", "relative_intensity": null, "raman_active": true, "kinetic_energy": "O 84%, Ru 16%", "motion": "stretches Ru–O antisymmetrically"}, {"frequency_cm-1": 781, "symmetry": "B3u (∥ a)", "relative_intensity": 97, "raman_active": false, "kinetic_energy": "O 84%, Ru 16%", "motion": "stretches Ru–O antisymmetrically"}, {"frequency_cm-1": 787, "symmetry": "Ag", "relative_intensity": null, "raman_active": true, "kinetic_energy": "O 83%, Ru 17%", "motion": "stretches Ru–O antisymmetrically"}, {"frequency_cm-1": 792, "symmetry": "B1u (∥ c)", "relative_intensity": 1, "raman_active": false, "kinetic_energy": "O 84%, Ru 16%", "motion": "stretches Ru–O antisymmetrically"}, {"frequency_cm-1": 801, "symmetry": "B2g", "relative_intensity": null, "raman_active": true, "kinetic_energy": "O 83%, Ru 17%", "motion": "stretches Ru–O antisymmetrically"}, {"frequency_cm-1": 804, "symmetry": "B3u (∥ a)", "relative_intensity": 0, "raman_active": false, "kinetic_energy": "O 85%", "motion": "stretches Ru–O antisymmetrically"}, {"frequency_cm-1": 844, "symmetry": "B2g", "relative_intensity": null, "raman_active": true, "kinetic_energy": "O 100%", "motion": "stretches Ru–O symmetrically"}, {"frequency_cm-1": 844, "symmetry": "B1u (∥ c)", "relative_intensity": 0, "raman_active": false, "kinetic_energy": "O 100%", "motion": "stretches Ru–O symmetrically"}, {"frequency_cm-1": 846, "symmetry": "B3u (∥ a)", "relative_intensity": 1, "raman_active": false, "kinetic_energy": "O 100%", "motion": "stretches Ru–O symmetrically"}, {"frequency_cm-1": 846, "symmetry": "Ag", "relative_intensity": null, "raman_active": true, "kinetic_energy": "O 100%", "motion": "stretches Ru–O symmetrically"}]}, "ground_state": {"method": "r²SCAN", "program": "dft", "energy_above_hull_meV_per_atom": 0, "magnetic_order": "antiferromagnetic"}, "notes_on_the_results": {"notes": ["The second strongest line, at 781 cm⁻¹, is 97% as strong as the strongest, so a small error could make them change places.", "The Born charges, as means over directions and each element's atoms, are 1.41 for Cs, 3.19 for Ru and −1.50 for O. A line's dipole needn't follow from the mean Born charges, since their principal values run from −2.68 to −0.81 for O.", "The polar mode at 54 cm⁻¹ is so soft that it would need more k-points than we allow.", "The remaining notes are on the crystal's structure and ground state.", "Without a U, the gap in r²SCAN of a compound with moments on an open d shell can be several times too narrow.", "The ground state leaves out spin–orbit coupling, which is strong on Ru, and can change or remove the moments, and with them the order and any gap."]}, "run_times": {"this_property": ["r²SCAN finite-difference Γ-point phonons with their ground state (56 atoms, 24 k-points, spin-polarised): 27 min on 16 vCPUs (AMD EPYC 9R45).", "r²SCAN single point with Berry-phase polarisation, 34 runs (56 atoms, 60 k-points, spin-polarised): 97 s to 8.9 min each on 16 vCPUs, summing to 2.4 h.", "r²SCAN single point with Berry-phase polarisation, 9 runs (56 atoms, 60 k-points, spin-polarised): 10 s each on one H100 GPU, summing to 91 s.", "HSE06 single point (56 atoms, 8 k-points, spin-polarised): 3.1 min on 16 vCPUs (Intel Xeon).", "HSE06 DFPT permittivity and Born charges with their ground state (56 atoms, 8 k-points, further k-points of its own for the field's response, spin-polarised): 33 min on 32 vCPUs (AMD EPYC).", "Together these used 64 vCPU-hours and 91 s of an H100."]}}